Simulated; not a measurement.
{"formula": "Au2CuGa", "space_group": "P4/mmm", "property": "plasma frequency and Fermi velocity", "method": {"name": "r²SCAN", "program": "The DFT code and BoltzTraP2 26.3.1", "known_error": "In our tests on 28 metals, its plasma frequencies missed the measured ones by 13% in the median and were mostly too high, most of all in the magnets Fe and FeSn, at 1.7 and 2.6 times the measured."}, "notes": ["BoltzTraP2 interpolated the bands from 294 irreducible k-points. The sums over the Fermi surface are at 300 K, without spin–orbit coupling. The plasma frequency is Drude's, unscreened. All electrons are taken to have one mean free path λ, which isn't calculated. Correlations that make electrons heavier are left out."], "structure": {"cell": {"a": 4.251, "c": 3.421}, "sites": [["Au", "2e", 0, 0.5, 0.5], ["Cu", "1a", 0, 0, 0], ["Ga", "1c", 0.5, 0.5, 0]], "relaxed_in": "r²SCAN", "starting_structure": "a calculated one from the Alexandria database"}, "values": {"plasma_frequency_eV": 7.99, "rms_fermi_velocity_1e5_m_per_s": 11.8, "resistivity_times_mean_free_path_1e-16_ohm_m2": 9.27, "lowest_plasma_frequency_eV": 7.58, "highest_plasma_frequency_eV": 8.18, "resistivity_times_mean_free_path_along_best_axis_1e-16_ohm_m2": 8.92, "resistivity_times_mean_free_path_along_worst_axis_1e-16_ohm_m2": 10.1}, "ground_state": {"method": "r²SCAN", "program": "dft", "energy_above_hull_meV_per_atom": 57, "magnetic_order": "none"}, "notes_on_the_results": {"notes": ["The plasma frequency is 8.18 eV in the ab plane and 7.58 along c, with a root mean square of 7.99. On their own k-mesh, these sums have 0.27 states per eV and atom at the Fermi level.", "The resistivity times λ is 8.92 × 10⁻¹⁶ Ω m² in the ab plane and 10.1 along c, with a harmonic mean of 9.27."]}, "run_times": {"this_property": ["r²SCAN single point with band energies, 3 runs (4 atoms, 686 k-points): from 7 s (bands at 120 k-points) to 16 s (bands at 294 k-points) on 4 vCPUs, summing to 32 s.", "BoltzTraP2, band interpolation and Boltzmann transport, 2 runs (4 atoms, 3 bands): 7 s (120 irreducible k-points) and 8 s (294 irreducible k-points) on 4 vCPUs (Intel Xeon).", "Together these used 3.1 vCPU-minutes."]}}